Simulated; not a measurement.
{"film": "amorphous In–Ga–Zn oxide (In:Ga:Zn = 1:4:1)", "defect": "one H in an oxygen vacancy", "method": "Plane-wave PAW DFT in VASP 6.6.1, with the potentials In_d, Ga_d_GW, Zn, O and H, at 450 eV, in a periodic amorphous cell of about 72 metal atoms, made self-consistent at the one k-point (¼, ¼, ¼). Each run begins with a rough one in PBEsol, which in a charged cell gives a BRMIX warning, as it starts from neutral atoms. Every run is a single point at a structure that r²SCAN relaxed in our DFT code, in a cell that a learned potential had quenched. A defect's structure is a minimum from a search about one site. It needn't be the lowest there, nor its charge the stable one. The cell has one defect for about 100 O, and a uniform background cancels any charge. Its O are matched to the perfect film's by the least movement, which also names any vacant site, and a distance from the defect is from the nearest of that site and its H. r²SCAN and LAK are meta-GGAs, and HSE06 is a screened hybrid. A hyperfine coupling, as ESR or ENDOR sees it, is between the cell's one unpaired electron and a nucleus, with the atoms at rest, scalar relativity and no spin–orbit coupling. It has an isotropic (Fermi contact) part and a dipolar one, and its principal values include both. The core's polarisation is included for O, and left out for the metals. The nuclear g-factors are 5.586 for ¹H, −0.758 for ¹⁷O, 1.231 for ¹¹⁵In, 1.344 for ⁶⁹Ga and 0.350 for ⁶⁷Zn, from PySCF's table. An atom's spin is that within its own sphere, so the atoms' spins add up to less than one, and H's small sphere holds only about 37% of a neutral H atom's. The spread is the share of the atoms over which the spin lies, by the participation ratio of their spins' sizes. The pattern's standard deviation is that in field of all the ESR lines together, resolved splittings included, from the couplings of all the cell's In, Ga and H, taken as those isotopes, over all directions, at a g of 2 and in a much greater field. It isn't one line's width, and where one nucleus gives most of it, ESR may see separate lines. In, Ga and Zn count as bonded to O within 2.65, 2.35 and 2.5 Å, and to H within 2.45, 2.2 and 2.25, and H to O within 1.3.", "film's_making": "The film is modelled by 8 cubic, periodic and stoichiometric cells of 174 atoms, with no surface and no hydrogen of their own. A learned potential cooled each from a melt, at 10 K/ps from 1,900 to 700 K, at no pressure. r²SCAN relaxed the cells to zero pressure, though a cube keeps a shear stress of about 1 GPa, and aged them: it put a vacancy (neutral, and +2) or a proton at each O, or a hydride beside each metal atom, relaxed, undid that and relaxed again, and kept any form that was over 0.04 eV lower with no O–O or metal–metal bond. A wider search can still find lower ones. A sputtered or ALD film isn't made so, and its structure may differ.", "known_errors": "Such a form is almost never the stable one, and many sites have none. Of about 2,100, 99% lay over the mean of the two neighbouring charges in HSE06, and a neutral H atom by 1.7 to 3.2 eV. In eight small radicals in r²SCAN, each element's largest principal values were on average within 3% of those of PySCF with all electrons. In another, whose spin lies in a p orbital of O, r²SCAN's isotropic part there was 50% too large, and HSE06's 4%. At a Zn with spin in its d shell, the core's term that is left out can exceed the isotropic coupling. In six defects' cells in r²SCAN, four k-points moved the largest isotropic coupling by at most 3%, though in three the gap closed, so a larger cell, which wasn't tried, might not hold the electron so. LAK's and HSE06's values are at r²SCAN's structure, and would differ at their own. No second code has repeated a film.", "lab_check": "Against the largest principal values at ten nuclei, of interstitial Zn in ZnSe, H in CaF₂, muonium in MgO and the radicals ZnH, GaO and InO, HSE06's median miss was 5%, with eight within 30%, which passes our bars of 15% and three quarters. r²SCAN's was 5%, and LAK's 6%. But the only Ga and In among them, in GaO and InO, were 46 and 68% too small in HSE06, 30 and 44% in r²SCAN, and 10 and 12% in LAK. We found no measured coupling of a vacancy, or in a film.", "series": "Hyperfine couplings: single H atoms in oxygen vacancies in amorphous In–Ga–Zn oxide (In:Ga:Zn = 1:4:1)", "cell": {"name": "cell 3, site 107", "atoms_with_no_defect": "In12 Ga48 Zn12 O102", "side_Å": 12.95, "film's_density_g/cm³": 5.53}, "charge": "0", "hydrogen_is": "H on metal", "metals_about_the_vacant_site_in_the_perfect_film": "Ga3", "atoms_within_4_Å_of_the_defect_or_described_below,_by_their_numbers_in_this_cell,_xyz_in_Å": "the vacant site: 0.56 -3.93 -1.58; H 173: 0.00 0.00 0.00; Ga 55: 0.20 -0.67 1.37; Ga 45: 2.00 -3.33 -0.96; Zn 60: -1.26 -4.78 -1.21; In 7: 0.80 -4.90 -3.45; Ga 23: 0.54 -0.89 -2.11; O 108: -0.80 -1.96 -1.38; O 87: -0.04 -6.26 -1.78; O 132: -1.33 -4.36 -3.29; O 78: -1.06 0.26 2.39; O 91: -0.11 2.65 -0.17; O 74: 0.21 0.85 -2.51; O 112: 1.99 -1.48 -1.05; Ga 40: -2.35 -1.11 -0.94; O 135: 1.85 -0.56 2.07; O 170: -2.73 0.66 -0.39; O 99: 2.21 -3.93 0.77; O 171: 0.40 -1.87 -3.67; O 103: -0.14 -2.48 1.73; Ga 52: 1.72 2.50 0.16; O 165: 3.60 -3.87 -1.72; O 164: -1.37 -4.84 0.76; O 125: 2.88 1.37 -0.75; In 4: -2.41 1.58 1.59; In 11: -1.05 2.41 -2.11; O 97: 2.47 -6.33 -3.09; Zn 65: 1.42 5.82 -0.75; Ga 50: 3.41 -0.38 -0.56; In 8: -1.68 -2.35 -3.75; O 130: 1.72 2.34 2.01; O 157: 1.64 -3.69 -5.01; O 129: -2.87 -2.14 0.46; Ga 42: 3.79 -5.68 -2.03; O 134: 3.24 -6.27 -0.33; O 113: -3.18 -4.98 -1.55; O 120: 0.13 6.20 -4.30; Ga 30: 1.17 -3.67 2.32; Ga 37: -1.81 -3.22 1.53; In 3: -4.99 -1.63 -3.40", "electrons": "one more than O²⁻, OH⁻, H⁻ and H₂ need", "energy_over_the_mean_of_the_two_neighbouring_charges'_forms_in_HSE06_in_dft,_which_is_positive_if_this_form_is_never_the_stable_one_eV": 1.54, "spin's_spread": {"r²SCAN": 0.041, "LAK": 0.042, "HSE06": 0.038}, "atom_with_the_most_spin_in_its_sphere": {"r²SCAN": "Ga 45", "LAK": "Ga 45", "HSE06": "Ga 45"}, "nuclei,_which_are_any_H_and_the_atoms_with_the_most_spin_or_contact_density": [{"nucleus": "¹H of atom 173", "neighbours_(and_how_many_O_each_metal_has)": "Ga at 1.54 Å (3 O); nearest O at 2.52 and 2.63 Å", "spin_in_s,_p_and_d": {"r²SCAN": "0.001 0.000 0.000", "LAK": "0.001 0.000 0.000", "HSE06": "0.001 0.000 0.000"}, "isotropic_coupling_MHz": {"r²SCAN": 3.0, "LAK": 2.5, "HSE06": 2.4}, "principal_values_MHz": {"r²SCAN": [2.3, 2.3, 4.4], "LAK": [1.8, 1.8, 3.9], "HSE06": [1.7, 1.7, 3.8]}}, {"nucleus": "⁶⁹Ga of atom 45", "neighbours": "O at 1.84, 1.85 and 1.85 Å; nearest metal Ga at 3.06 Å", "from_the_defect_Å": 1.69, "in_the_perfect_film": "O at 1.80, 1.84, 1.84 and 1.85 Å; nearest metal Ga at 3.15 Å", "moved_from_there_Å": 0.15, "spin_in_s,_p_and_d": {"r²SCAN": "0.094 0.107 0.007", "LAK": "0.095 0.105 0.006", "HSE06": "0.094 0.108 0.009"}, "isotropic_coupling_MHz": {"r²SCAN": 1802, "LAK": 1846, "HSE06": 1777}, "principal_values_MHz": {"r²SCAN": [1731, 1734, 1941], "LAK": [1771, 1774, 1994], "HSE06": [1705, 1708, 1919]}}, {"nucleus": "¹⁷O of atom 165", "neighbours_(and_how_many_O_each_metal_has)": "Ga at 1.84 Å (4 O), Ga at 1.85 Å (3 O), Zn at 1.97 Å (4 O)", "from_the_defect_Å": 3.04, "in_the_perfect_film": "Ga at 1.83 Å (4 O), Ga at 1.85 Å (4 O), Zn at 1.96 Å (4 O)", "moved_from_there_Å": 0.06, "spin_in_s,_p_and_d": {"r²SCAN": "0.006 0.076 0.000", "LAK": "0.006 0.078 0.000", "HSE06": "0.006 0.072 0.000"}, "isotropic_coupling_MHz": {"r²SCAN": -47.9, "LAK": -51.6, "HSE06": -46.5}, "principal_values_MHz": {"r²SCAN": [-32.2, -32.7, -78.6], "LAK": [-36.6, -36.8, -81.3], "HSE06": [-31.3, -31.9, -76.2]}}, {"nucleus": "¹¹⁵In of atom 7", "neighbours": "O at 2.14, 2.14, 2.20, 2.22 and 2.31 Å; nearest metal Zn at 3.06 Å", "from_the_defect_Å": 2.12, "in_the_perfect_film": "O at 2.12, 2.15, 2.16, 2.18, 2.22 and 2.42 Å; nearest metal Zn at 2.97 Å", "moved_from_there_Å": 0.11, "spin_in_s,_p_and_d": {"r²SCAN": "0.031 0.030 0.011", "LAK": "0.030 0.032 0.011", "HSE06": "0.035 0.032 0.011"}, "isotropic_coupling_MHz": {"r²SCAN": 902, "LAK": 792, "HSE06": 960}, "principal_values_MHz": {"r²SCAN": [863, 865, 978], "LAK": [751, 752, 873], "HSE06": [918, 919, 1044]}}, {"nucleus": "¹⁷O of atom 87", "neighbours_(and_how_many_O_each_metal_has)": "Ga at 1.98 Å (5 O), Zn at 1.98 Å (4 O), Zn at 2.01 Å (4 O), In at 2.31 Å (5 O)", "from_the_defect_Å": 2.42, "in_the_perfect_film": "Ga at 1.88 Å (5 O), Zn at 1.95 Å (4 O), Zn at 2.00 Å (4 O), In at 2.42 Å (6 O)", "moved_from_there_Å": 0.28, "spin_in_s,_p_and_d": {"r²SCAN": "0.004 0.044 0.000", "LAK": "0.004 0.046 0.000", "HSE06": "0.004 0.042 0.000"}, "isotropic_coupling_MHz": {"r²SCAN": -36.0, "LAK": -37.9, "HSE06": -37.1}, "principal_values_MHz": {"r²SCAN": [-27.1, -27.4, -53.5], "LAK": [-29.6, -29.6, -54.5], "HSE06": [-28.3, -28.7, -54.2]}}, {"nucleus": "⁶⁹Ga of atom 50", "neighbours": "O at 1.84, 1.85, 1.87 and 1.91 Å; nearest metal Ga at 3.09 Å", "from_the_defect_Å": 3.48, "in_the_perfect_film": "O at 1.83, 1.85, 1.85 and 1.92 Å; nearest metal Ga at 3.08 Å", "moved_from_there_Å": 0.08, "spin_in_s,_p_and_d": {"r²SCAN": "0.002 0.002 0.001", "LAK": "0.002 0.003 0.001", "HSE06": "0.002 0.003 0.001"}, "isotropic_coupling_MHz": {"r²SCAN": 33.7, "LAK": 30.8, "HSE06": 31.1}, "principal_values_MHz": {"r²SCAN": [31.4, 31.9, 37.8], "LAK": [28.5, 28.8, 35.2], "HSE06": [28.9, 29.2, 35.1]}}, {"nucleus": "¹¹⁵In of atom 3", "neighbours": "O at 2.11, 2.20, 2.22, 2.25, 2.28 and 2.29 Å; nearest metal Ga at 3.28 Å", "from_the_defect_Å": 6.25, "in_the_perfect_film": "O at 2.14, 2.19, 2.20, 2.23, 2.23 and 2.44 Å; nearest metal Ga at 3.29 Å", "moved_from_there_Å": 0.14, "spin_in_s,_p_and_d": {"r²SCAN": "0.001 0.000 0.000", "LAK": "0.001 0.000 0.000", "HSE06": "0.001 0.000 0.000"}, "isotropic_coupling_MHz": {"r²SCAN": 24.0, "LAK": 19.0, "HSE06": 17.6}, "principal_values_MHz": {"r²SCAN": [23.6, 24.0, 24.3], "LAK": [18.6, 19.0, 19.3], "HSE06": [17.3, 17.6, 17.9]}}], "ESR_pattern's_standard_deviation_mT": {"whole": {"r²SCAN": 117.5, "LAK": 110.0, "HSE06": 121.7}, "without_the_nucleus_that_adds_most": {"r²SCAN": 72.2, "LAK": 73.9, "HSE06": 71.2}}, "run_times": ["r²SCAN single point with spin, and hyperfine couplings, in VASP (174 atoms): 1,523 s on 16 vCPUs (AMD EPYC).", "LAK single point with spin, and hyperfine couplings, in VASP (174 atoms): 2,238 s on 16 vCPUs (AMD EPYC).", "HSE06 single point with spin, and hyperfine couplings, in VASP (174 atoms): 6,311 s on 32 vCPUs (Intel Xeon)."]}